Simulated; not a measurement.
{"formula": "Sc2CrIrO8", "space_group": "Cmmm", "property": "surface energy and work function", "of": {"face": "(1 1 1)", "termination": "half a plane of O, with half a plane of O at 0.81 Å, half a plane of Cr at 1.05 Å, half a plane of O at 1.28 Å, O at 1.82 Å, Sc at 1.99 Å, half a plane of O at 2.09 Å and O at 2.62 Å beneath it as cut"}, "method": {"name": "r²SCAN on a slab", "program": "dft"}, "notes": ["The cut isn't flat, but goes round some atoms.", "The cut breaks 14.0 Sc–O (2.07 to 2.13 Å), 2.8 Cr–O (1.92 Å) and 2.8 Ir–O (1.99 Å) bonds per nm², for the two new faces together.", "The slab is bare and stoichiometric. A learned potential (PET-OMat) chose its cut and starting positions, from which r²SCAN relaxed it.", "The values leave out spin–orbit coupling.", "The remaining notes are on the crystal's structure and ground state.", "Without a U, r²SCAN can turn an insulating oxide or halide with moments into a metal.", "The magnetic orders were compared without spin–orbit coupling, which is strong on Ir, and can change which is lowest.", "r²SCAN can give a metal moments that are too large, or that the real one lacks, and can choose the wrong order."], "caution": "Some of these results are doubtful; see the notes after them.", "structure": {"cell": {"a": 6.462, "b": 6.658, "c": 6.167}, "sites": [["Sc", "4k", 0, 0, 0.2453], ["Cr", "2b", 0.5, 0, 0], ["Ir", "2c", 0.5, 0, 0.5], ["O", "4g", 0.2181, 0, 0], ["O", "4h", 0.2085, 0, 0.5], ["O", "8n", 0, 0.3192, 0.2432]], "relaxed_in": "r²SCAN", "starting_structure": "a calculated one from the Alexandria database", "slab": {"atoms": 72, "thickness_A": 11.1, "surface_cell": {"a": 7.72, "b": 9.28, "gamma": 91.0}}}, "values": {"surface_energy_J_per_m2": null, "work_function_eV": null}, "ground_state": {"method": "r²SCAN", "program": "dft", "energy_above_hull_meV_per_atom": 123, "magnetic_order": "antiferromagnetic", "kind_of_order_is_decided_in_this_method": false}, "notes_on_the_results": {"notes": ["More than 3.5 Å below the face, neighbouring atoms move 0.7 Å against each other as the slab relaxes, so it may no longer be a piece of this crystal. So its figures are unreliable, and none is given as a value.", "The remaining notes are on the crystal's structure and ground state.", "The magnetic order is undecided, since the lowest states are too close to rank with confidence."], "on_the_method": {"known_error": "None applies, since it gives no value."}}, "run_times": {"this_property": ["The learned potential PET-OMat, first guess at the structure, which DFT may not use (24 atoms): 11 s on 4 vCPUs (AMD EPYC).", "The learned potential PET-OMat, screening and relaxations of candidate slabs, 4 runs: from 2.3 min (at most 96 atoms, 1 face) to 8.9 min (at most 96 atoms, 10 faces) on 16 vCPUs, summing to 19 min.", "r²SCAN relaxation in a fixed cell, 3 runs (spin-polarised, cell with vacuum): from 2.1 min (48 atoms, 32 k-points, 9 steps) to 12 min (72 atoms, 20 k-points, 12 steps) on 16 vCPUs (AMD EPYC), summing to 18 min.", "r²SCAN single point, 6 runs (spin-polarised): from 81 s (24 atoms, 900 k-points) to 10 min (72 atoms, 42 k-points, cell with vacuum) on 16 vCPUs, summing to 21 min.", "r²SCAN single point with band energies (48 atoms, 72 k-points, bands at 22 k-points, spin-polarised, cell with vacuum): 2.8 min on 16 vCPUs (AMD EPYC).", "Together these used 16 vCPU-hours.", "These runs were for 3 cuts of its faces together."]}}